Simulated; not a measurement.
{"formula": "Zr4CN3", "space_group": "R-3m", "property": "optical response and colour of a metal", "method": {"name": "r²SCAN", "program": "dft", "known_error": "In our tests on 21 metals, its reflectance near 633 nm missed the measured one by 4 percentage points in the median, but by 19 to 28 in copper, TiN and AuAl₂, and in an earlier test by 38 in VN."}, "notes": ["The spectrum is that of independent particles, without local fields or spin–orbit coupling. The free electrons' damping isn't calculated, but taken as 0.1 eV. The transitions between bands are smeared by 0.1 eV, and their lifetimes, which would smooth peaks and dips, are left out.", "A reflectance is a flat surface's at normal incidence, and the colour is that of its mirror reflection in daylight. They and ε are means over polarisations. The film is free-standing and has that mean ε, and the sunlight is AM1.5G. The sphere is far smaller than the wavelength, and a value for a range is a mean over photon energy. The dip is the lowest clear local minimum from 390 to 750 nm, and its place is only rough.", "The lowest plasmon is taken as the first energy at which ε₁ rises through zero with an ε₂ under 2, or under 5 if that zero is sharp. The strongest peak of energy loss can lie far higher. Over 8 eV ε₁ often grazes zero, so the plasmon can be many eV wide, and another zero could have counted. Its energy hasn't been tested against measurement."], "values": {"unscreened_plasma_energy_of_free_electrons_eV": 6.98, "least_unscreened_plasma_energy_over_polarisations_eV": 5.99, "polarisation_of_plasmon_and_onset": "across c", "lowest_plasmon_eV": 15.23, "interband_onset_eV": null, "reflectance_percent": {"450 nm": 18, "550 nm": 68, "633 nm": 88, "650 nm": 89}, "permittivity_at_633_nm": {"ε1": -8.0, "ε2": 1.7}, "dip_in_reflectance": {"wavelength_nm": 400, "reflectance_percent": 14}, "interband_ε2": {"0.5 eV": 41, "0.75 eV": 28, "1 eV": 7.9, "1.25 eV": 3.5, "1.5 eV": 1.9, "2 eV": 1.1, "3 eV": 2.5, "5 eV": 7.4}, "plasmonic_quality_−ε1/ε2_at_633_nm": 4.8, "colour_CIELAB": {"L*": 85, "a*": 6, "b*": 56, "C*": 57}, "sunlight_absorbed_by_an_opaque_piece_percent": 25, "daylight_through_a_10_nm_film_percent": 77, "width_of_hyperbolic_range_eV": 0.0, "absorption_of_a_small_sphere_in_water_um2_per_um3": {"400 to 700 nm": 46, "700 to 1350 nm": 1.5}, "mean_interband_ε2_from_800_to_2500_nm": 16}, "structure": {"cell": {"a": 3.267, "c": 32.015}, "sites": [["Zr", "6c", 0, 0, 0.1258], ["Zr", "6c", 0, 0, 0.3746], ["C", "3a", 0, 0, 0], ["N", "3b", 0, 0, 0.5], ["N", "6c", 0, 0, 0.2484]], "relaxed_in": "r²SCAN", "starting_structure": "a calculated one from the Materials Project"}, "ground_state": {"method": "r²SCAN", "program": "dft", "energy_above_hull_meV_per_atom": 14, "magnetic_order": "none"}, "notes_on_the_results": {"notes": ["The free electrons' plasma energy is 6.98 eV (7.4 across c and 6.0 along c). The plasmon is given for light polarised across c, where the crystal conducts best. That polarisation's ε₁ first rises through zero at 2.61 eV, but with an ε₂ of 2.7 that is too damped to count as a plasmon. With such a loss a zero counts only if its width is under a fifth of its energy, and this one's width is 1.14 eV. The lowest zero that is sharp, or has little loss, is the plasmon at 15.23 eV.", "For light polarised across c, the ε₂ of the transitions between bands is already over 1 at 0.3 eV, the lowest energy that is looked at, so no onset is given. But it falls under 1 higher up. Counting only energies below 5 eV, it stays there longest from 1.50 eV, and that stretch ends at 2.15 eV. A clear window, in which it stays under 1 just above the plasmon, is looked for only where the plasmon lies under 5 eV.", "Between 0.5 and 5 eV, a small sphere of it in water absorbs with its most prominent peak at 2.23 eV, where its cross-section for each volume is 140 μm² per μm³ and ε is −3.5 + 1.6i for the polarisation that absorbs most. The sphere's plasmon needs ε₁ near −3.5 and a small ε₂."]}, "run_times": {"this_property": ["r²SCAN single point with independent-particle optics (8 atoms, 675 k-points, 52 empty bands): 6.9 min on 4 vCPUs (AMD EPYC)."]}}